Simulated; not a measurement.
{"formula": "Ba2ZnGa7", "space_group": "P-4m2", "property": "optical response and colour of a metal", "method": {"name": "r²SCAN", "program": "dft", "known_error": "In our tests on 21 metals, its reflectance near 633 nm missed the measured one by 4 percentage points in the median, but by 19 to 28 in copper, TiN and AuAl₂, and in an earlier test by 38 in VN."}, "notes": ["The spectrum is that of independent particles, without local fields or spin–orbit coupling. The free electrons' damping isn't calculated, but taken as 0.1 eV. The transitions between bands are smeared by 0.1 eV, and their lifetimes, which would smooth peaks and dips, are left out.", "A reflectance is a flat surface's at normal incidence, and the colour is that of its mirror reflection in daylight. They and ε are means over polarisations. The film is free-standing and has that mean ε, and the sunlight is AM1.5G. The sphere is far smaller than the wavelength, and a value for a range is a mean over photon energy.", "The lowest plasmon is taken as the first energy at which ε₁ rises through zero with an ε₂ under 2, or under 5 if that zero is sharp. The strongest peak of energy loss can lie far higher. Over 8 eV ε₁ often grazes zero, so the plasmon can be many eV wide, and another zero could have counted. Its energy hasn't been tested against measurement."], "structure": {"cell": {"a": 4.522, "c": 10.829}, "sites": [["Ba", "2g", 0, 0.5, 0.25], ["Zn", "1a", 0, 0, 0], ["Ga", "1b", 0.5, 0.5, 0], ["Ga", "1c", 0.5, 0.5, 0.5], ["Ga", "1d", 0, 0, 0.5], ["Ga", "2g", 0, 0.5, 0.6296], ["Ga", "2g", 0, 0.5, 0.8727]], "relaxed_in": "r²SCAN", "starting_structure": "a calculated one from the Alexandria database"}, "values": {"unscreened_plasma_energy_of_free_electrons_eV": 3.97, "least_unscreened_plasma_energy_over_polarisations_eV": 2.79, "polarisation_of_plasmon_and_onset": "across c", "lowest_plasmon_eV": 12.03, "interband_onset_eV": null, "reflectance_percent": {"450 nm": 60, "550 nm": 58, "633 nm": 58, "650 nm": 57}, "permittivity_at_633_nm": {"ε1": 2.2, "ε2": 28}, "interband_ε2": {"0.5 eV": 74, "0.75 eV": 36, "1 eV": 25, "1.25 eV": 20, "1.5 eV": 20, "2 eV": 28, "3 eV": 18, "5 eV": 5.7}, "colour_CIELAB": {"L*": 81, "a*": 1, "b*": -2, "C*": 2}, "sunlight_absorbed_by_an_opaque_piece_percent": 39, "daylight_through_a_10_nm_film_percent": 18, "width_of_hyperbolic_range_eV": 0.0, "absorption_of_a_small_sphere_in_water_um2_per_um3": {"400 to 700 nm": 11, "700 to 1350 nm": 5.6}, "mean_interband_ε2_from_800_to_2500_nm": 30}, "ground_state": {"method": "r²SCAN", "program": "dft", "energy_above_hull_meV_per_atom": 1, "magnetic_order": "none"}, "notes_on_the_results": {"notes": ["The free electrons' plasma energy is 3.97 eV (4.4 across c and 2.8 along c). The plasmon is given for light polarised across c, where the crystal conducts best. That polarisation's ε₁ first rises through zero at 1.47 eV, but with an ε₂ of 17 that is too damped to count as a plasmon. The lowest zero that is sharp, or has little loss, is the plasmon at 12.03 eV.", "Up to 8 eV, the mean ε₂ of the transitions between bands has a local peak of 28 at 2.0 eV. For light polarised across c, the ε₂ of the transitions between bands is already over 1 at 0.3 eV, the lowest energy that is looked at, so no onset is given. A clear window, in which it stays under 1 just above the plasmon, is looked for only where the plasmon lies under 5 eV.", "At 633 nm, depending on the polarisation, it reflects 59% across c and 56% along c, a contrast of 3 points.", "The absorption of a small sphere of it in water has no strong, clear peak between 0.5 and 5 eV, but rises to 87 μm² per μm³ by 5 eV. The sphere's plasmon needs ε₁ near −3.5 and a small ε₂.", "From 0.88 eV to 1.46 eV, ε₁ is negative for one polarisation and positive for another, and that is the widest of several such stretches. But to count as hyperbolic it has to be larger in size than ε₂ in both, and no such range is 0.05 eV wide. Within that stretch it comes nearest at 1.24 eV, where ε is −12 + 18i across c and 9.9 + 25i along c."]}, "run_times": {"this_property": ["r²SCAN single point with independent-particle optics (10 atoms, 256 k-points, 128-point k-mesh for the optics, 135 bands, k·p interpolation between the k-points): 1.7 min on 4 vCPUs (AMD EPYC)."]}}